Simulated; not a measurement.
{"formula": "Nb3Mo13", "space_group": "Pm-3m", "property": "plasma frequency and Fermi velocity", "method": {"name": "r²SCAN", "program": "The DFT code and BoltzTraP2 26.3.1", "known_error": "In our tests on 28 metals, its plasma frequencies missed the measured ones by 13% in the median and were mostly too high, most of all in the magnets Fe and FeSn, at 1.7 and 2.6 times the measured."}, "notes": ["BoltzTraP2 interpolated the bands from 4048 irreducible k-points. The sums over the Fermi surface are at 300 K, without spin–orbit coupling. The plasma frequency is Drude's, unscreened. All electrons are taken to have one mean free path λ, which isn't calculated. Correlations that make electrons heavier are left out."], "structure": {"cell": {"a": 6.349}, "sites": [["Nb", "3c", 0, 0.5, 0.5], ["Mo", "1a", 0, 0, 0], ["Mo", "1b", 0.5, 0.5, 0.5], ["Mo", "3d", 0.5, 0, 0], ["Mo", "8g", 0.2487, 0.2487, 0.2487]], "relaxed_in": "r²SCAN", "starting_structure": "a calculated one from the Open Quantum Materials Database"}, "values": {"plasma_frequency_eV": 6.79, "rms_fermi_velocity_1e5_m_per_s": 7.75, "resistivity_times_mean_free_path_1e-16_ohm_m2": 9.04}, "ground_state": {"method": "r²SCAN", "program": "dft", "energy_above_hull_meV_per_atom": 0, "magnetic_order": "none"}, "notes_on_the_results": {"notes": ["On their own k-mesh, these sums have 0.47 states per eV and atom at the Fermi level."]}, "run_times": {"this_property": ["r²SCAN single point with band energies, 9 runs (16 atoms, 256 k-points): from 11 s (bands at 44 k-points) to 2.9 min (bands at 320 k-points) on 4 vCPUs, summing to 16 min.", "r²SCAN single point with band energies, 9 runs (16 atoms, 256 k-points): from 30 s (bands at 748 k-points) to 80 s (bands at 810 k-points) on 16 vCPUs, summing to 7.5 min.", "BoltzTraP2, band interpolation and Boltzmann transport, 6 runs (16 atoms, 15 bands): from 13 s (44 irreducible k-points) to 60 s (1,496 irreducible k-points) on 4 vCPUs (AMD EPYC), summing to 2.3 min.", "BoltzTraP2, band interpolation and Boltzmann transport (16 atoms, 15 bands, 4,048 irreducible k-points): 3.5 min on 32 vCPUs (AMD EPYC).", "Together these used 5.1 vCPU-hours."]}}